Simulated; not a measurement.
{"material": "amorphous In₅₄Ga₁₉Al₁₄Sn₁₃ oxide", "family": "amorphous oxide semiconductors", "design": {"base": "In", "second": "Al", "second_percent": 14, "third": "Sn", "third_percent": 13, "fourth": "Ga", "fourth_percent": 19}, "nominal_atomic_percent": {"Al": 5.46, "Ga": 7.41, "In": 21.05, "O": 61.01, "Sn": 5.07}, "method": "The learned potential PET-MAD-S 1.6 cooled 6 melts of about 100 atoms (starting temperature 3200 to 3500 K) at 70 to 77 K/ps, with its pressure corrected to DFT's, to 45% of their starting temperature, and then to 300 K in a few ps. r²SCAN+rVV10 then relaxed each glass's atoms and volume at 0 K. Springs kept the hot anions from pairing. So fast a quench leaves more disorder than a real glass has, and the composition may really crystallise or unmix. VASP then calculated the cells in r²SCAN+rVV10 at one k-point, without spin. A cell counts as relaxed if no force is over 0.15 eV/Å. A learned potential proposes how the ions follow a strain or a field, and directions in which it slides are pinned. That can leave one cell's modulus a fifth too high. The moduli are Voigt's averages, an upper bound. Neighbours are counted within 1.32 times the cation's usual distance to its three nearest anions, and their means are over the cations. The mean bond length averages each kind of bond's median. The formation energy is from the elements' crystals and molecules, whose runs had their own cutoff and k-meshes, with no correction. The electrons' responses are plain r²SCAN's. ε∞ is from our DFT code, by perturbation theory on a 3×3×3 mesh, with the cells as VASP had relaxed them. The ions' part of κ is VASP's, with Born charges from a finite field at one k-point. The spectrum is VASP's, of independent electrons on a 3×3×3 mesh, with the empty bands raised by HSE06's shift. Tauc's line is fitted where α is 30,000 to 200,000 per cm, and no gap is given where it ends well below the cells' lowest transitions. The index is at 633 nm, from our DFT code's ε∞, with that spectrum's dispersion.", "check_against_measurements": {"summary": "Against measurements on dense films and bulk glasses of oxides and oxynitrides, this method's mean error, and its root-mean-square error in a change, were: density 1% low and 5% (45 cases); Young's modulus 18% low and 21% (29 cases); index 1% high and 3% (34 cases); dielectric constant κ 3% low and 37% (76 cases); Tauc gap 13% low and 23% (31 cases, and 1 with no value). Over amorphous materials of all sorts, they were 1% high and 2% for 50 bond lengths, and 1% high and 13% for 53 coordination numbers. No formation energy or thermal conductivity was compared. Those cases had ε∞ from VASP's finite field at one k-point, so the index and κ with our DFT code's ε∞ haven't been compared with measurements.", "properties": {"density": {"bar": "met", "least_change_taken_as_resolved": "12%"}, "Young's modulus": {"bar": "missed, with an error in a change of 21% (23% among films), against a bar of 11% and 64% for predicting no change", "least_change_taken_as_resolved": "26%"}, "refractive index": {"bar": "missed, with an error in a change of 4.1% among films, against a bar of 3.5% and 19% for predicting no change", "least_change_taken_as_resolved": "7%"}, "dielectric constant κ": {"bar": "missed, with an error in a change of 37% (45% among films), against a bar of 15% and 90% for predicting no change", "least_change_taken_as_resolved": "57%"}, "mean bond length": {"bar": "missed, with an error in a change of 2.7% among films, against a bar of 2% and 22% for predicting no change", "least_change_taken_as_resolved": "4%"}, "mean coordination number": {"bar": "missed, with an error in a change of 13% (15% among films), against a bar of 10% and 69% for predicting no change", "least_change_taken_as_resolved": "17%"}}}, "density_g_per_cm3": {"mean": 6.142, "standard_error": 0.043, "cells": 6}, "youngs_modulus_gpa": {"mean": 118.463, "standard_error": 4.795, "cells": 6}, "refractive_index": {"mean": 2.064, "standard_error": 0.007, "cells": 4}, "static_dielectric_constant": {"mean": 13.946, "standard_error": 0.099, "cells": 4}, "mean_coordination": {"mean": 5.333, "standard_error": 0.044, "cells": 6}, "mean_bond_length_angstrom": {"mean": 2.06, "standard_error": 0.003, "cells": 6}, "formation_energy_ev_per_atom": {"mean": -2.014, "standard_error": 0.007, "cells": 6}, "reuss_lower_bound_on_youngs_modulus_gpa": 112.815, "neighbours": {"Al": {"O": {"number": 4.545, "median_distance_angstrom": 1.803}}, "Ga": {"O": {"number": 4.667, "median_distance_angstrom": 1.9}}, "In": {"O": {"number": 5.683, "median_distance_angstrom": 2.163}}, "O": {"Al": {"number": 0.41, "median_distance_angstrom": 1.803}, "Ga": {"number": 0.574, "median_distance_angstrom": 1.9}, "In": {"number": 1.956, "median_distance_angstrom": 2.163}, "Sn": {"number": 0.47, "median_distance_angstrom": 2.053}}, "Sn": {"O": {"number": 5.733, "median_distance_angstrom": 2.053}}}, "notes_on_the_results": {"remarks": ["HSE06's highest filled and lowest empty levels at Γ, which may be a defect's, lie 2.67, 2.75, 2.27, 2.34 eV apart in the cells. It puts the six levels on each side of the gap 1.11 eV further apart, on average, than r²SCAN does.", "No Tauc gap is given, since the fitted line ends below the cells' lowest transitions.", "The cells' own indices are 2.045, 2.073, 2.064, 2.075, and those cells' mean density is 6.172 g/cm³."]}, "run_times": ["r²SCAN response to a field in our DFT code, 4 runs (100 atoms): 25 to 34 s each on one H100."]}